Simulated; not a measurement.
{"formula": "Na4LiNp3N8", "space_group": "R-3m", "property": "Mössbauer parameters", "of": {"nucleus": "237Np"}, "method": {"name": "r²SCAN", "program": "dft", "known_error": "In our tests its isomer shifts missed 6 measured ones by 6 mm/s on average, of a range of 92."}, "notes": ["The parameters are for atoms at rest. They are calculated with harder PAW data than usual. Velocities are for the γ ray of 59.54 keV. The coupling is eQVzz, for the ground level's tabulated quadrupole moment Q of +3886 mb (Stone, IAEA, INDC(NDS)-0833, 2021).", "The isomer shift is against NpAl₂, from the density at the nucleus by a straight line that is fitted to the measured shifts of 6 sites. So few sites, of which only one is in a metal, make the known error itself unsure. The one of Np(VI) was missed by 16 mm/s when it was left out of the fit. We haven't compared this nucleus's calculated couplings with measured ones.", "Spin–orbit coupling is left out, which can move the gradients at and beside Np. In our tests it moved some heavy elements' by next to nothing, and Bi's in Bi₂Se₃ by over half.", "The gradients are those of the magnetic state, whose order, uneven filling of the orbitals or slight distortion can give a site a gradient or an asymmetry that the structure's symmetry forbids.", "A range runs over a site's atoms, which the magnetic state makes differ.", "The line was fitted to shifts from −57 to +35 mm/s, so one outside that range may be further off.", "The remaining notes are on the crystal's structure and ground state.", "A partly filled 5f shell has several states in r²SCAN, and a calculation can end in one that is up to 0.1 eV per atom above the lowest, with another gap and another ranking of the magnetic orders.", "The ground state's moments on neptunium are the spins alone, without the orbital moments that spin–orbit coupling brings. The real moments on neptunium, and their order, may be quite different, or they may vanish.", "r²SCAN puts the filled 5f levels of neptunium too high and the empty ones too low, so the real gap may be much wider than r²SCAN's.", "With spin–orbit coupling a gap in r²SCAN is usually too narrow, so it needn't be nearer the real one than the gap without.", "r²SCAN can choose the wrong magnetic order, or give one to a crystal that really has none."], "caution": "The crystal's structure or ground state is in some doubt; see the notes after the results.", "values": {"sites": {"Np": {"isomer_shift_mm_per_s": {"from": -61, "to": -47}, "quadrupole_coupling_mm_per_s": null}}}, "structure": {"cell": {"a": 6.803, "c": 16.595}, "sites": [["Na", "3a", 0, 0, 0], ["Na", "9e", 0.5, 0, 0], ["Li", "3b", 0, 0, 0.5], ["Np", "9d", 0.5, 0, 0.5], ["N", "6c", 0, 0, 0.2323], ["N", "18h", 0.1475, 0.8525, 0.1057]], "relaxed_in": "r²SCAN", "starting_structure": "a calculated one from the Alexandria database"}, "ground_state": {"method": "r²SCAN", "program": "dft", "energy_above_hull_meV_per_atom": 78, "magnetic_order": "antiferromagnetic"}, "notes_on_the_results": {"notes": ["At Np the calculation gives a quadrupole coupling eQVzz of ±142.41 to 148.20 mm/s, from Vzz = ±72.8 to 75.7 and η = 0.51 to 0.98, with Vzz in 10²¹ V/m².", "No quadrupole coupling is given as a value, since the f shell may be partly filled, and this calculation can't be relied on for which of its orbitals are filled.", "No hyperfine field is given, since at Np it usually comes mostly from the 5f electrons' orbital moment, which needs spin–orbit coupling.", "The remaining notes are on the crystal's structure and ground state.", "In its magnetic order, a distortion strains the crystal by up to 2.6% and shifts atoms by up to 0.10 Å, which is averaged out in the structure that is given."]}, "run_times": {"this_property": ["r²SCAN single point with electric field gradients (32 atoms, 108 k-points, spin-polarised, 800 eV cutoff): 4.5 min on 16 vCPUs (Intel Xeon)."]}}